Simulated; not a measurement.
{"formula": "Ba2ZnS3", "space_group": "Pnma", "property": "large polarons", "method": {"name": "r²SCAN+rVV10, by Fröhlich's model and Feynman's solution of it, from the band masses, the Born charges and the vibrations at Γ, with the response to a field in r²SCAN", "program": "dft", "known_error": "In our tests on six simple semiconductors and halides, the electrons' coupling lay within 20% of the value that follows from measurements in five (listed by Devreese, arXiv:cond-mat/0004497) and was half of it in CuCl (whose measured phonon we took from memory), and holes, edges of d or f bands and compounds of Pb, Bi or Po weren't tested."}, "notes": ["Masses are in electron masses, at the polar phonons' energy from each band edge, and α is the Fröhlich coupling. The model leaves out short-range forces, which can trap a carrier whatever its α.", "The remaining notes are on the crystal's structure and ground state.", "The gap in r²SCAN+rVV10 is typically 20 to 30% too narrow, by our tests."], "values": {"electron_frohlich_coupling": 1.68, "electron_polaron_binding_meV": 56, "electron_polaron_mass_m_e": 0.67, "hole_frohlich_coupling": 2.51, "hole_polaron_binding_meV": 85, "hole_polaron_mass_m_e": 2.0, "mean_longitudinal_polar_phonon_meV": 33}, "structure": {"cell": {"a": 8.78, "b": 4.242, "c": 16.987}, "sites": [["Ba", "4c", 0.0808, 0.25, 0.2124], ["Ba", "4c", 0.2481, 0.25, 0.9553], ["Zn", "4c", 0.1358, 0.25, 0.6348], ["S", "4c", 0.1813, 0.25, 0.771], ["S", "4c", 0.3714, 0.25, 0.5714], ["S", "4c", 0.491, 0.25, 0.102]], "relaxed_in": "r²SCAN+rVV10", "starting_structure": "a calculated one from the Materials Project"}, "ground_state": {"method": "r²SCAN+rVV10", "program": "dft", "energy_above_hull_meV_per_atom": 0, "magnetic_order": "none"}, "notes_on_the_results": {"notes": ["ε∞ is 5.03 and ε₀ is 12.0, and 1/ε∞ − 1/ε₀, as a mean over directions, is 0.115. The longitudinal polar modes that screen most lie between 24 and 39 meV.", "Electrons, at Γ: the conductivity mass is 0.48, and α uses ⟨√m⟩² = 0.50. Summed over the polar modes, α is 1.68, and with a mean phonon of 32 meV the length √(ħ/2mω) is 15.3 Å. The polaron is bound by 55.8 meV, and its mass is 0.67.", "Holes, at Γ: the conductivity mass is 1.1, and α uses ⟨√m⟩² = 1.1, over 2 bands. Summed over the polar modes, α is 2.51, and with a mean phonon of 33 meV the length √(ħ/2mω) is 10.2 Å. The polaron is bound by 84.7 meV, and its mass is 2.0. With the band's anisotropy, the coupling adds to the polaron's mass, to first order, as α = 2.96 would in a round band. The bands' mixing, which is left out, would make the polaron heavier. By direction and band, the masses run from about 0.35 to 3.1 or more, so one mass stands for them only roughly.", "Each band within 0.12 eV of an edge is calculated out to 0.4 Å⁻¹ from it, and interpolated smoothly between the calculated directions. The conductivity mass is from the carriers' mean squared speed in those bands, by Boltzmann's weights. Their kT is set to two fifths of the phonons' energy, so that a parabolic band's current would be carried at that energy.", "For the coupling and the range of masses, a band is taken as a parabola in each direction, which understates α and the polaron's mass where it flattens further out. Where it doesn't reach the phonons' energy, the parabola is fitted where it comes nearest to that, and is rough. In the coupling, a split-off band counts by its Boltzmann factor at 300 K, or is left out if it's over 0.04 eV away and flat in some direction. A polaron's mass is the conductivity mass times the factor that Feynman's whole solution gives for the ellipsoid that best fits its band."]}, "run_times": {"this_property": ["r²SCAN+rVV10 finite-difference Γ-point phonons with their ground state (24 atoms, 30 k-points): 3.0 min on 16 vCPUs (AMD EPYC).", "r²SCAN DFPT permittivity and Born charges with their ground state (24 atoms, 30 k-points, further k-points of its own for the field's response): 58 s on 16 vCPUs (AMD EPYC).", "r²SCAN+rVV10 single point with band energies, 2 runs (24 atoms, 16 k-points): 24 s (bands at 56 k-points) and 69 s (bands at 169 k-points) on 16 vCPUs.", "Together these used 87 vCPU-minutes."]}}